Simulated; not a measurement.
{"formula": "LiTl2LaBr6", "space_group": "P2_1/c", "property": "orbital make-up of the electronic states", "method": {"name": "r²SCAN+rVV10, with Löwdin's projections of the states", "program": "our DFT code", "known_error": "In our tests on 61 crystals, our DFT code and VASP agreed within 0.05 eV on a centre and 1 point on a share nine times in ten, but another choice of orbitals often changes a share by 10 to 60% of itself, and typically moves a centre by 0.1 eV, or by 0.3 for an early metal's d and 0.7 for a metal's p."}, "notes": ["Our DFT code projects the states on free atoms' orbitals, made orthogonal by Löwdin's method, and our own script averages over energy, so counts and shares are approximate.", "A shell's centre is the mean energy of the middle 80% of its filled states, over all its element's atoms, and its marks are the means around their 10% and 90% points. Its count includes its share of the bonds, so a formally empty shell has one too.", "Energies are from the valence-band top, and states are counted down to −12 eV, or −17 for Tl 6s, Tl 6p, La 5d and Br 4p. A shell may have gaps between its marks, so its centre is a mean and needn't be a level. Weight in a distant band can pull a mark far out, and the centre too.", "The shares of the highest filled and the lowest empty state are means over any states that are degenerate with them. Those within 0.3 eV can differ, since a flatter band nearby can outweigh that state.", "The rest of the states lies in shells that aren't named, such as most elements' outer s, or in no orbital, as between the atoms. Most metals' empty p shells aren't projected on, so their neighbours' counts and shares take in part of that weight.", "The d shell of La is wide enough to take in part of the neighbours' states, so its weight in the filled states can be too high.", "The f shell of La is empty in the free atom, so its count is mixed in from other states, and its weight in the filled states depends much on the projection.", "r²SCAN puts the empty f levels of La too low, so their share of the lowest empty states can be too high.", "These states are calculated without spin–orbit coupling, which would split Br 4p and Tl 6p.", "The remaining notes are on the crystal's structure and ground state.", "Without spin–orbit coupling, the gap in r²SCAN+rVV10 of a halide of Tl or Pb is typically about 10% too narrow.", "With spin–orbit coupling a gap in r²SCAN+rVV10 is usually too narrow, so it needn't be nearer the real one than the gap without."], "structure": {"cell": {"a": 7.419, "b": 7.957, "c": 13.065, "beta": 123.97}, "sites": [["Li", "2a", 0, 0, 0], ["Tl", "4e", 0.218, 0.0833, 0.7472], ["La", "2d", 0.5, 0, 0.5], ["Br", "4e", 0.128, 0.1997, 0.4516], ["Br", "4e", 0.259, 0.6858, 0.4524], ["Br", "4e", 0.3402, 0.0171, 0.2388]], "relaxed_in": "r²SCAN+rVV10", "starting_structure": "a calculated one from the Alexandria database"}, "values": {"filled_shells": {"Tl 6s": {"electrons_per_atom": 2.0, "centre_eV": -3.15, "lower_mark_eV": -4.3, "upper_mark_eV": -0.2}, "Tl 6p": {"electrons_per_atom": 0.8, "centre_eV": null, "lower_mark_eV": null, "upper_mark_eV": -1.1}, "La 5d": {"electrons_per_atom": 1.6, "centre_eV": null, "lower_mark_eV": null, "upper_mark_eV": -1.0}, "La 4f": {"electrons_per_atom": 0.2, "centre_eV": -1.08, "lower_mark_eV": -2.0, "upper_mark_eV": -0.5}, "Br 4p": {"electrons_per_atom": 5.4, "centre_eV": -1.47, "lower_mark_eV": -2.8, "upper_mark_eV": -0.6}}, "shares_within_0.3_eV_of_the_valence_band_top_percent": {"Br 4p": 73, "Tl 6s": 24, "La 5d": 1, "La 4f": 1, "the rest": 1}, "shares_within_0.3_eV_of_the_conduction_band_bottom_percent": {"La 4f": 93, "Tl 6p": 3, "Br 4p": 2, "La 5d": 1, "the rest": 1}, "shares_of_the_highest_filled_state_percent": {"Br 4p": 74, "Tl 6s": 23, "La 5d": 1, "La 4f": 1, "the rest": 1}, "shares_of_the_lowest_empty_state_percent": {"La 4f": 80, "Tl 6p": 17, "Br 4p": 1, "the rest": 2}}, "ground_state": {"method": "r²SCAN+rVV10", "program": "our DFT code", "energy_above_hull_meV_per_atom": 53, "magnetic_order": "none"}, "notes_on_the_results": {"notes": ["Part of Tl 6p lies far down, among the s bands, which pull its lower mark down to −13.8 eV, and can pull its centre too, which comes out at −3.71 eV, so neither is given as a value.", "Part of La 5d lies far down, among the s bands, which pull its lower mark down to −13.1 eV, and can pull its centre too, which comes out at −3.16 eV, so neither is given as a value."]}, "run_times": {"this_property": ["Our DFT code, r²SCAN+rVV10 single point with density of states (20 atoms, 48 k-points, 280-point k-mesh for the density of states): 79 s on 16 vCPUs (Intel Xeon)."]}}